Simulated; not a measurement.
{"formula": "SrCu6Sb2", "space_group": "P4/mmm", "property": "Bader charges", "method": {"name": "r²SCAN, with Bader's analysis of the density", "program": "our DFT code", "known_error": "In our tests on over 100 crystals, our DFT code's and VASP's mean charges of an element differed by 0.01 e in the median, and by about 0.3 e at most, in perchlorates, where our DFT code's match a calculation with all the electrons."}, "notes": ["Sites are numbered by element in the order of the structure's list, and are given only where an element's atoms differ by 0.05 e or more.", "A Bader charge is not an oxidation state: in a salt it's usually smaller, and in an alloy it also counts how the atoms share the space.", "Our own script averages the atoms' charges, and gives any maximum of the density on a bond between two like atoms of a non-metal or metalloid to those atoms.", "Electrons between the atoms, as in an electride, count as an atom's unless the density has a maximum there.", "The values leave out spin–orbit coupling."], "structure": {"cell": {"a": 4.274, "c": 8.957}, "sites": [["Sr", "1a", 0, 0, 0], ["Cu", "1b", 0, 0, 0.5], ["Cu", "1d", 0.5, 0.5, 0.5], ["Cu", "4i", 0, 0.5, 0.3552], ["Sb", "2h", 0.5, 0.5, 0.1906]], "relaxed_in": "r²SCAN", "starting_structure": "a calculated one from the Alexandria database"}, "values": {"mean_charges_e": {"Sr": 1.43, "Cu": -0.01, "Sb": -0.68}, "charges_of_unlike_sites_e": {"Cu1": -0.03, "Cu2": 0.02, "Cu3": -0.01}, "mean_basin_volumes_Å3": {"Sr": 20.2, "Cu": 13.5, "Sb": 31.3}}, "ground_state": {"method": "r²SCAN", "program": "our DFT code", "energy_above_hull_meV_per_atom": 75, "magnetic_order": "none"}, "run_times": {"this_property": ["Our DFT code, r²SCAN single point with Bader charges (9 atoms, 512 k-points): 28 s on 4 vCPUs (Intel Xeon)."]}}